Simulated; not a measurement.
{"formula": "Sr3CoFe2O9", "space_group": "C2/m", "property": "magnetic ground state among collinear orders", "method": {"name": "r²SCAN+U (U = 2.3 eV on Co and 2.5 eV on Fe)", "program": "dft", "known_error": "On oxides and halides with a U in our tests, it told rightly whether a magnet has a net moment or is an antiferromagnet in 158 of 184, missed measured ordered moments by 0.3 μB on average, and gave an order to 10 of 11 that really have none. Its competing phases and elements may have used any of our builds. Put on one zero, their energies agreed within 0.13 meV per atom in nine of ten, but about one magnetic run in fifty ended in another state."}, "notes": ["The moments are spins alone, and a site's is that within a sphere whose radius is about 0.4 of its atom's shortest bond.", "A label such as O2 counts that element's sites, in the structure's order.", "The polarisation is averaged over about 0.1 eV.", "With a U, an order of the d orbitals can distort a crystal far more than it really does."], "caution": "Some of these results are doubtful; see the notes after them.", "structure": {"cell": {"a": 9.408, "b": 5.467, "c": 6.664, "beta": 90.92}, "sites": [["Sr", "2a", 0, 0, 0], ["Sr", "4i", 0.3348, 0, 0.3335], ["Co", "2c", 0, 0, 0.5], ["Fe", "4i", 0.3336, 0, 0.8335], ["O", "2b", 0, 0.5, 0], ["O", "4e", 0.25, 0.25, 0], ["O", "4i", 0.1528, 0, 0.6656], ["O", "8j", 0.092, 0.2579, 0.331]], "relaxed_in": "r²SCAN+U (U = 2.3 eV on Co and 2.5 eV on Fe)", "starting_structure": "a calculated one from the Alexandria database"}, "values": {"magnetic_order": "ferromagnetic", "kind_of_order_is_decided_in_this_method": true, "net_moment_μB_per_formula_unit": 11.0, "magnetisation_T": 0.75, "site_moments_μB": {"Co": 2.54, "Fe": 3.37, "O2": 0.07, "O3": 0.21}, "spin_polarisation_at_fermi_level_percent": 99, "whole_band_gap_of_the_insulating_spin_eV": 0.63, "list_of_orders": [{"order": "parallel spins", "energy_meV_per_magnetic_atom": 0}, {"order": "spins opposed in none of the Fe–Fe pairs at 3.81 Å, all of the Co–Fe pairs at 3.82 Å, none at 3.87 Å and none of the Co–Co pairs at 5.47 Å", "energy_meV_per_magnetic_atom": 44}, {"order": "spins opposed in none of the Fe–Fe pairs at 3.81 Å, none of the Co–Fe pairs at 3.82 Å, half at 3.87 Å and none of the Co–Co pairs at 5.47 Å", "energy_meV_per_magnetic_atom": 83}, {"order": "Co opposed to Fe (spins opposed in none of the Fe–Fe pairs at 3.81 Å, all of the Co–Fe pairs at 3.82 Å, all at 3.87 Å and none of the Co–Co pairs at 5.47 Å)", "energy_meV_per_magnetic_atom": 189}, {"order": "spins opposed in all of the Fe–Fe pairs at 3.81 Å, all of the Co–Fe pairs at 3.82 Å, all at 3.87 Å and none of the Co–Co pairs at 5.47 Å", "energy_meV_per_magnetic_atom": 317}]}, "ground_state": {"method": "r²SCAN+U", "program": "dft", "energy_above_hull_meV_per_atom": 21}, "notes_on_the_results": {"notes": ["By their coarse meshes of k-points, the list's energies can be several meV off.", "The crystal's relaxation began in space group P-3m1 with 15 atoms in the primitive cell, and didn't keep that symmetry.", "The pairs that O bridges at over 140° are Fe–O–Fe at 3.81 Å (180°) and 3.87 Å (180°); and Co–O–Fe at 3.82 Å (176°) and 3.87 Å (176°).", "This is the lowest state found from 15 collinear starts. The list's distances and energies, per Co or Fe atom, are from rougher runs with fewer k-points, on the structure relaxed from parallel spins. With the two compared states relaxed and with the full k-points, the best other state lies 35 meV per Co or Fe atom higher. The list leaves out further states, from +86 up.", "The electrons with a U may settle in several states, and this is the lowest that a search found in this cell. The orbitals with a U have less symmetry than the starting structure, and the atoms were free to follow.", "It is a half-metal, with its gap in the minority spin.", "The crystal comes out as a metal with its U, which suits insulators: a U favours moments, and an order of charges or orbitals that would open a gap can be missed."]}}